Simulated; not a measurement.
{"formula": "TiSi2O6", "space_group": "C2/c", "property": "thermal expansion", "method": {"name": "the quasi-harmonic approximation to first order (Grüneisen's relation), by finite displacements in r²SCAN", "program": "The DFT code for the forces and stresses, with our own scripts for the phonons and their sums", "known_error": "In our test of r²SCAN on 31 insulators without moments, mostly simple and all bonded in three dimensions, which left out unsettled results, the mean coefficient near 300 K was typically 9% from the measured one, and nine in ten were within 20%."}, "notes": ["Wavevectors q are in the reciprocal axes of the conventional cell.", "The remaining notes are on the crystal's structure and ground state.", "In a wide-gap oxide of Ti, V, Nb, Ta, Mo or W, the gap in r²SCAN is typically 0 to 15% below the measured edge of absorption, by our tests."], "values": {"mean_linear_expansion_at_300_K_1e-6_per_K": null}, "structure": {"cell": {"a": 9.615, "b": 8.729, "c": 5.312, "beta": 109.93}, "sites": [["Ti", "4e", 0, 0.1083, 0.25], ["Si", "8f", 0.2017, 0.4164, 0.2499], ["O", "8f", 0.1166, 0.0697, 0.6332], ["O", "8f", 0.1397, 0.2422, 0.2226], ["O", "8f", 0.1419, 0.4931, 0.9574]], "relaxed_in": "r²SCAN", "starting_structure": "a calculated one from the Materials Project"}, "ground_state": {"method": "r²SCAN", "program": "dft", "energy_above_hull_meV_per_atom": 24, "magnetic_order": "none"}, "notes_on_the_results": {"notes": ["The expansion isn't settled, since its modes vary too much over the zone: a set of wavevectors and a finer one give mean linear coefficients of 1.9 and 1.5 × 10⁻⁶/K, and differ by up to 1.5 in one direction. The numbers that follow may be far off, and aren't counted as results. The phonons are frozen waves at 3 special wavevectors, in supercells of up to 72 atoms, with the crystal pulled and pushed by up to 0.8%. As a check, a set that samples the zone more coarsely (one special wavevector, in a supercell of 72 atoms) gives a mean coefficient of 1.9 × 10⁻⁶/K and a mean Grüneisen parameter of 0.29, both at 300 K. In one direction the two sets' coefficients differ by up to 1.5 × 10⁻⁶/K. Both sets were chosen by the learned potentials PET-OMAD and PET-MAD, which give 0.0 and 2.3 × 10⁻⁶/K for the mean coefficient at 300 K, on structures that the potentials relaxed and DFT didn't.", "At 300 K the mean linear coefficient is 1.5 × 10⁻⁶/K: 4.2 along a, 1.7 along b and −0.5 along c. The mean coefficient is 0.7 at 200 K, 2.1 at 400 K, 2.5 at 500 K, 3.0 at 700 K, 3.3 at 1000 K and 3.4 at 1300 K, and averages 2.7 from 300 to 1000 K. The modes and the stiffness are kept as at 0 K, so above 300 K a real crystal's coefficient usually rises further than these do. At 100 K these wavevectors give −0.2, which may be far off, since they stand poorly for the lowest modes.", "At 300 K the coefficient is the mean Grüneisen parameter, 0.23, times the heat capacity, 2.23 J/(K cm³), over three times the bulk modulus, 111.7 GPa by Reuss's bound, all at the volume that zero-point motion gives at 0 K. The first two multiply to the thermal pressure coefficient, by which the pressure rises at fixed volume: 0.50 MPa/K. The full quasi-harmonic approximation, which lets the crystal soften as it swells and here, as a simplification, takes each frequency as a straight line in the strain, gives 1.5 × 10⁻⁶/K, and in insulators tends to overshoot.", "The lowest third of the modes, at 209 cm⁻¹ on average and with 64% of their kinetic energy on O, have a Grüneisen parameter of −0.01, and add 0.0 × 10⁻⁶/K to the mean coefficient. For the middle third (438 cm⁻¹, 73% on O) those are 0.37 and 0.9, and for the highest (894 cm⁻¹, 63% on O) 0.61 and 0.6. In the coarser set of wavevectors the parameters differ from these by up to 0.17, and the frequencies by up to 3%.", "Modes with a negative Grüneisen parameter, which stiffen as the crystal swells, take 0.9 × 10⁻⁶/K from the mean coefficient, which is 38% of what the rest adds. In the coarser set that share is 33%. They lie at 113 cm⁻¹ on average, with 62% of their kinetic energy on O.", "In so low a symmetry the expansion's principal directions needn't be the cell's axes. The three principal coefficients are −1.4, 1.7 and 4.2 × 10⁻⁶/K at 300 K. The lowest lies at 86° to a, 90° to b and 23° to c, and the highest at 4° to a, 90° to b and 67° to c. At that rate β changes by +0.14° for each 1000 K.", "Zero-point motion changes the static crystal's volume by +0.59%, and warming to 300 K by a further +0.03%, which makes 11.72 Å³ per atom. That takes the bulk modulus from the static crystal's 114.2 GPa to 111.4. The heat capacity at 300 K is 15.7 J/(K·mol of atoms) at constant volume, and 15.7 at constant pressure.", "The calculated modes' frequencies follow, in cm⁻¹ at the volume of 0 K, with each one's Grüneisen parameter under an even pressure in brackets. At q = (1/2, 1/2, 0), which stands for 25.0% of the zone: 84 (−0.17), 95 (−1.10), 101 (1.05), 119 (−1.11), 132 (−0.44), 147 (0.74), 154 (−1.26), 192 (0.17), 194 (−0.29), 204 (0.59), 212 (0.60), 255 (0.01), 266 (−0.01), 273 (0.78), 280 (0.51), 291 (0.29), 293 (0.33), 319 (0.51), 320 (−0.01), 338 (0.04), 363 (0.26), 373 (0.71), 376 (0.07), 377 (0.12), 391 (0.41), 391 (0.18), 411 (0.40), 417 (0.40), 436 (0.78), 468 (0.42), 485 (0.35), 494 (0.54), 531 (0.29), 550 (0.59), 560 (0.39), 598 (0.38), 603 (0.25), 636 (0.59), 684 (0.63), 712 (0.63), 809 (0.54), 820 (0.47), 830 (0.61), 850 (0.65), 885 (0.72), 887 (0.62), 903 (1.02), 959 (0.84), 1031 (0.76), 1082 (0.61), 1086 (0.63), 1087 (0.59), 1130 (0.62), 1160 (0.65). At q = (1/2, 1/2, −1/4), which stands for 50.0% of the zone: 87 (−1.91), 110 (0.45), 113 (−0.79), 137 (−0.84), 154 (−0.01), 168 (−0.12), 181 (−0.41), 195 (0.91), 212 (0.66), 220 (0.24), 236 (−0.19), 241 (0.71), 252 (0.39), 270 (0.32), 277 (0.34), 291 (0.03), 300 (0.04), 318 (0.53), 327 (0.40), 333 (0.11), 353 (0.19), 364 (0.44), 372 (0.10), 376 (0.38), 378 (0.31), 394 (0.35), 409 (0.66), 432 (0.42), 443 (0.59), 473 (0.51), 493 (0.63), 504 (0.49), 524 (0.30), 560 (0.28), 565 (0.51), 597 (0.41), 608 (0.29), 626 (0.49), 689 (0.60), 709 (0.64), 782 (0.50), 793 (0.52), 828 (0.70), 850 (0.64), 871 (0.62), 892 (0.74), 908 (1.06), 943 (0.94), 999 (0.82), 1053 (0.66), 1120 (0.57), 1124 (0.57), 1143 (0.58), 1157 (0.59). At q = (1/2, 1/2, 1/2), which stands for 25.0% of the zone: 62 (−3.62), 118 (−1.30), 120 (−0.70), 144 (1.51), 155 (−0.66), 185 (0.48), 203 (0.41), 209 (0.27), 229 (0.08), 237 (−0.07), 241 (0.35), 243 (0.52), 271 (0.49), 283 (0.26), 290 (0.15), 294 (0.11), 297 (0.42), 304 (0.45), 321 (0.15), 332 (−0.14), 340 (0.41), 354 (0.21), 359 (0.32), 373 (0.28), 377 (0.32), 395 (0.46), 430 (0.55), 438 (0.71), 453 (0.62), 463 (0.59), 499 (0.51), 504 (0.40), 537 (0.40), 552 (0.61), 573 (0.31), 599 (0.41), 602 (0.30), 614 (0.35), 722 (0.57), 727 (0.53), 742 (0.59), 748 (0.56), 827 (0.66), 828 (0.71), 879 (0.64), 892 (0.72), 919 (1.06), 921 (1.05), 997 (0.82), 1025 (0.70), 1136 (0.57), 1138 (0.55), 1156 (0.55), 1163 (0.53).", "In DFT the crystal has no imaginary mode at the wavevectors that were calculated for these numbers, near the volume that zero-point motion gives it. It is stable throughout the zone in the learned potentials PET-OMAD, PET-MAD and PET-OMat, on structures that the potentials relaxed and DFT didn't. Left out are defects, melting and other changes of phase, and any anharmonicity beyond the modes' shift with strain.", "A separate calculation of its harmonic spectrum, by frozen waves, found no imaginary mode at its own wavevectors."]}, "run_times": {"this_property": ["The learned potential PET-OMAD, relaxation, and quasi-harmonic phonons in supercells (18-atom unit cell): 95 s on 16 vCPUs (AMD EPYC).", "The learned potential PET-MAD, relaxation, and quasi-harmonic phonons in supercells (18-atom unit cell): 2.4 min on 16 vCPUs (AMD EPYC).", "The learned potential PET-OMat, relaxation, and quasi-harmonic phonons in supercells (18-atom unit cell): 1.8 min on 16 vCPUs (Intel Xeon).", "r²SCAN single point, 58 runs (18 atoms, 120 k-points): 17 to 28 s each on 4 vCPUs (Intel Xeon), summing to 20 min.", "r²SCAN single point, 760 runs: from 5 s (36 atoms, 24 k-points) to 73 s (72 atoms, 18 k-points, 535 eV cutoff) on 16 vCPUs, summing to 4.3 h.", "Together these used 71 vCPU-hours."]}}